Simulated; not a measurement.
{"formula": "CaPtO3", "space_group": "Cmcm", "property": "the elastic constants, and the bulk, shear and Young's moduli", "method": {"name": "small strains, starting from the crystal as relaxed in BEEF-vdW", "program": "VASP 6.6.1", "run_in": "BEEF-vdW", "as_run": ["VASP strained the relaxed crystal, in BEEF-vdW."], "in_general": "The cell is strained slightly along each independent direction, its atoms are relaxed, and the elastic constants are read from the stresses, in the ground state's own method and magnetic order. The moduli are Hill's means for a dense polycrystal at 0 K. They say how a perfect crystal gives at first, and nothing of when it yields or breaks. Our DFT code, VASP or ABINIT gives the forces and stresses, and our own scripts fit the constants to them. Outside our DFT code they also relax the atoms, and they correct VASP's stress for its cutoff."}, "notes": ["VASP strained the relaxed crystal, in BEEF-vdW."], "structure": {"cell": {"a": 3.193, "b": 10.047, "c": 7.462}, "sites": [["Ca", "4c", 0, 0.2523, 0.25], ["Pt", "4a", 0, 0, 0], ["O", "4c", 0, 0.9161, 0.25], ["O", "8f", 0, 0.3717, 0.547]], "relaxed_in": "BEEF-vdW", "starting_structure": "a measured one from the Crystallography Open Database"}, "values": {"bulk_modulus_in_GPa": 136, "shear_modulus_in_GPa": 67, "Young's_modulus_in_GPa": 173}, "notes_on_the_results": {"notes": ["Elastic constants in GPa (atoms relaxed under strains of about 1%, x along a and y in the plane of a and b): C₁₁ = 307, C₁₂ = 76.5, C₁₃ = 47.6, C₂₂ = 200, C₂₃ = 100, C₃₃ = 280, C₄₄ = 58.8, C₅₅ = 41.5, C₆₆ = 68.9.", "A polycrystal, by Hill's mean: bulk modulus 136 GPa, shear modulus 67.0 GPa, Young's modulus 173 GPa, Poisson's ratio 0.29."]}, "run_times": {"this_calculation": ["The learned potential PET-OMat, finite-difference Hessian to precondition DFT's relaxation, 7 runs (10 atoms): 7 to 10 s each on 4 vCPUs, summing to 65 s.", "VASP, BEEF-vdW relaxation in a fixed cell for the elastic constants, 7 runs (10 atoms, 162 k-points): from 1.9 min (2 steps) to 4.8 min (3 steps) on 16 vCPUs (AMD EPYC), summing to 29 min.", "Together these used 7.8 vCPU-hours."]}}